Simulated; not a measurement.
{"formula": "Pb2CoPuO6", "space_group": "C2/m", "property": "effective masses", "method": {"name": "r²SCAN+U without spin–orbit coupling or phonons, as the bare bands' conductivity masses, averaged over each edge's carriers at 300 K", "program": "The DFT code and BoltzTraP2 26.3.1"}, "notes": ["A carrier's mass is the harmonic mean over directions.", "The distance to the next band is the least at one k-point, among the states within 0.1 eV of the edge.", "A density-of-states mass is that of one band with both spins which would hold as many carriers.", "The moments are held in their order, which a real crystal may have lost at 300 K. Another order, even of nearly the same energy, can halve or double a heavy mass.", "These masses can depend strongly on the U, and with the same U two codes differed by a quarter in one of our tests. Real carriers in such a crystal may hop as small polarons, which are left out.", "In reality an actinide's 5f bands are much changed by spin–orbit coupling and by correlation, which are left out, so the figures for any edge that is made of them are only a rough guide.", "Coordinates of k are in the reciprocal axes of the conventional cell.", "The remaining notes are on the crystal's structure and ground state.", "A partly filled 5f shell has several states in r²SCAN, and a calculation can end in one that is up to 0.1 eV per atom above the lowest, with another gap and another ranking of the magnetic orders.", "r²SCAN puts the filled 5f levels of plutonium too high and the empty ones too low, so the real gap may be much wider than r²SCAN's, as it was by 1.5 to 2 eV in our tests of three dioxides.", "r²SCAN+U can choose the wrong magnetic order, or give one to a crystal that really has none."], "caution": "Some of these results are doubtful; see the notes after them.", "structure": {"cell": {"a": 9.872, "b": 5.806, "c": 5.988, "beta": 125.38}, "sites": [["Pb", "4i", 0.2554, 0, 0.7971], ["Co", "2a", 0, 0, 0], ["Pu", "2d", 0, 0.5, 0.5], ["O", "4i", 0.2653, 0, 0.331], ["O", "8j", 0.0527, 0.2462, 0.8077]], "relaxed_in": "r²SCAN+U (U = 2.3 eV on Co)", "starting_structure": "a calculated one from the Alexandria database"}, "values": {"electron_mass_mₑ": 5.8, "electron_masses_by_direction_mₑ": {"along b": 2.7, "at 19° from c": 12, "at 19° from the normal to the bc plane": 16}, "electron_density_of_states_mass_mₑ": 6.0, "effective_density_of_conduction_states_at_300_K_per_cm3": 3.7e+20, "conduction_bottom_at": "zone-boundary point k = (0.5, 0.5, 0)", "distance_to_the_next_conduction_band_of_its_spin_eV": 0.01, "distance_to_the_conduction_bottom_of_the_other_spin_eV": 0.87, "hole_mass_mₑ": 4.0, "hole_masses_by_direction_mₑ": {"along b": 2.4, "at 14° from the normal to the ab plane": 4.2, "at 14° from a": 9.9}, "hole_density_of_states_mass_mₑ": 2.5, "effective_density_of_valence_states_at_300_K_per_cm3": 1e+20, "valence_top_at": "zone-boundary point k = (1, 0, −0.5)", "distance_to_the_next_valence_band_of_its_spin_eV": 0.38, "distance_to_the_valence_top_of_the_other_spin_eV": 0.19}, "ground_state": {"method": "r²SCAN+U", "program": "dft", "energy_above_hull_meV_per_atom": 99, "magnetic_order": "ferromagnetic"}, "notes_on_the_results": {"notes": ["HSE06 puts the valence top in the other spin, so the holes' masses may differ from these.", "The gap of these bands, 0.77 eV, is well under HSE06's, 1.76, so their edges may be other states than the real ones, or have other shapes.", "The remaining notes are on the crystal's structure and ground state.", "The ground state's moments on plutonium are the spins alone, without the orbital moments that spin–orbit coupling brings. The real moments on plutonium, and their order, may be quite different, or they may vanish."], "on_the_method": {"known_error": "We have no test on magnets or on bands as narrow as its electrons' and holes', whose masses depend strongly on the functional and the U, and whose real carriers often hop as small polarons."}}, "run_times": {"this_property": ["r²SCAN+U single point with band energies, 5 runs (10 atoms, 384 k-points, spin-polarised): from 46 s (bands at 100 k-points) to 83 s (bands at 247 k-points) on 16 vCPUs (Intel Xeon), summing to 5.7 min.", "BoltzTraP2, band interpolation and Boltzmann transport (10 atoms, 7 bands, 596 irreducible k-points): 13 s on 4 vCPUs (AMD EPYC).", "Together these used 91 vCPU-minutes."]}}